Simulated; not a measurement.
{"what": "Modifying a surface, as before an etch: added HF, on a rearranged form of α-cristobalite SiO₂(101) with NH₂", "coverage": "2 HF molecules in the cell, which is 1.2 per nm², or 1/2 for each (1×1) cell of the unreconstructed face", "series": "The coverage changes, through 1, 2, 4, 6 and 8 in the cell.", "method": "Plane-wave PAW DFT in our DFT code, with a smooth cutoff centred on 570 eV, a Γ-centred 2×2 mesh, a dipole correction, and Gaussian smearing of 0.02 eV, extrapolated to zero. Slabs and gases were relaxed in r²SCAN+rVV10. RPBE, rev-vdW-DF2 and HSE06 are single points on the r²SCAN+rVV10 structures and lattice, and of those only rev-vdW-DF2 has dispersion. The cell keeps the untreated lattice, so a modified layer can be strained. Energies have no zero-point, thermal or spin–orbit terms, and none is a barrier. Each slab's energy had a search for lower electronic states, spin-polarised ones included (a lighter one in HSE06). Each gas is the lowest of a few shapes, in each functional's own lowest spin, which needn't be the measured ground state.", "starting_surface": "H₂₄N₈O₅₆Si₃₂, over 163.2 Å². The slab was cut from the bulk crystal, with two sheets of tetrahedra. Its lowest layers are held at the bulk's places, and their cut bonds are capped with H. Its top was annealed with the learned potential PET-MAD-S 1.6, and r²SCAN+rVV10 then chose among several forms. Its top sheet keeps the crystal's tilts. In r²SCAN+rVV10 another pattern of tilts is lower, by 9 meV for each NH₂. All that, and any count in its name, describes the surface as it was first made. A further search with nothing added, on learned potentials and then in DFT, found a rearranged form, which is the start here. Its energy against the first, in eV a cell, is -0.12 in r²SCAN+rVV10, +0.04 in RPBE and -0.10 in rev-vdW-DF2. Back bonds broken: none. New ones: none. A real surface needn't have this form.", "search": "Basin hopping with short anneals, on the learned potentials PET-MAD-XS and PET-MAD-S (1.6), which have no spin, tried 4,430 structures, with the added atoms on the surface, in its bonds and beneath it. The lowest from a search that began on the surface as it was first made was a start and a candidate too. The lowest structures at a neighbouring coverage (after a further search) and with other added elements were also tried here, first on a learned potential. The structure shown was missed by this coverage's own search, and found by a further search from a neighbouring coverage's lowest. The surface's own atoms could move, but none was added or lost. A structure didn't count if a molecule had come off (but for a hydride that hydrogen bonds hold), if two like added atoms had bonded, if one lay among the held atoms, or if it stood over 6 Å above the starting top. DFT calculated 20 of them and relaxed 8, with PET-MAD-S choosing the optimiser's steps. The lowest in this cell needn't be the real surface's form, nor one that it can reach.", "known_errors": "This surface's values haven't been checked against measurements. On elemental metals, r²SCAN+rVV10 overbound 14 measured adatoms by a mean 12% of their bonds (0.41 eV), and RPBE erred by 5%. Against nine measured enthalpies of reactions among main-group gases, the bare electronic energies were off by a mean 2% (0.16 eV) in r²SCAN+rVV10, 8% in RPBE, 5% in rev-vdW-DF2 and 2% in HSE06. Against four of tungsten's fluorides, which also lack spin–orbit coupling, r²SCAN+rVV10 overbound by a mean 7% (0.9 eV). Removal energies haven't been checked against measurements, and aren't etch rates. They can jump by several eV between coverages, with how well the hole heals. Of about 1,600 whose remaining atoms another calculation also reached, a fifth were over 10% lower with the rest in its lowest known form. RPBE's removal energies can be far below the others'. In one test each on Si, TiN and HfO₂, relaxing the slabs in RPBE at its own volume raised them by 1, 5 and 19% (up to 0.65 eV), which closed under a fifth of that difference. A second search, twice as hard and from another seed, ended over 0.05 eV a cell above or below the first in 3 of 78 plain overlayers, and in 33 of 76 rebuilt layers. Those 33 differed by a median 3% of the mean reaction energy (0.04 eV), and four by over 10%. On the same structures and one k-point, VASP differed from our DFT code by a mean 0.7% in both 173 reaction energies (0.01 eV) and 100 removal energies (0.03 eV).", "lowest_structure_in_r²SCAN+rVV10": "The added atoms lie on the surface, and break none of its back bonds. Still whole: 0 of the 2 HF. Formed, and still on the surface: 2 NH₃.", "reaction_energies_eV (negative is downhill)": [{"reaction": "HF(g) → HF(surface, split or whole)", "mean_from_the_starting_surface": {"r²SCAN+rVV10": -1.2, "RPBE": -1.02, "rev-vdW-DF2": -1.09, "HSE06": -1.07}, "methods_on_its_sign": "they agree", "mean_from_1_to_2_in_the_cell": {"r²SCAN+rVV10": -1.21, "RPBE": -1.01, "rev-vdW-DF2": -1.11, "HSE06": -1.04}}], "taking_off_an_atom": {"about": "The energy to take one atom of the surface into the gas, alone or with ligands from within 5 Å. PET-MAD-S ranked up to 12 unlike atoms that have enough within that reach, mostly with only their own and the nearest others, and DFT relaxed what the easiest of those left behind. That had no further search, so each value is an upper bound on its reaction's energy in this cell. A lone atom was taken from a modified site. Bonds and moves are net changes, since a like atom can drop into the hole. Only these products were tried.", "from_this_surface": [{"leaves_as": "H₂O(g)", "its_unpaired_electrons_in_r²SCAN+rVV10": 0, "energy_eV": {"r²SCAN+rVV10": 4.31, "RPBE": 3.7, "rev-vdW-DF2": 4.04, "HSE06": 4.13}, "methods_on_the_sign": "they agree", "bonds_cut": {"Si–O": 2, "N–H": 2}, "net_bonds_gained_by_the_rest": {"Si–N": 1}, "its_ligands": "It had none of its 2 ligands, and took 2 from other atoms.", "atoms_tried": 12, "largest_move_of_the_rest_Å": 2.81}]}, "the_modified_layer": {"about": "All in r²SCAN+rVV10, as means over each group. For the surface's own atoms, two numbers are the values before and after the modification. Bonds are judged by distance. A back bond joins two of the starting surface's atoms, other than H and terminal groups, and counts as broken once it's 25% longer or another atom has gone into it. ICOHP (more negative for a stronger covalent bond, and not a bond energy) and the bond order ICOBI come from our DFT code's own, still provisional projection, and compare only between bonds of the same elements. Bader's charges are left out where their basins are in doubt. Löwdin's depend on the projection, and show only trends.", "added_atoms": [{"atoms": "2 F, bonded to 1 Si", "height_over_those_Å": 1.47, "Bader_charge_e": -0.88, "Löwdin_charge_e": -0.49, "F–Si": {"length_Å": 1.587, "ICOHP_eV": -8.87, "ICOBI": 0.65}}, {"atoms": "2 H, bonded to 1 N", "height_over_those_Å": -0.44, "Bader_charge_e": 0.38, "Löwdin_charge_e": 0.31, "H–N": {"length_Å": 1.016, "ICOHP_eV": -9.1, "ICOBI": 0.89}}], "lowest_and_highest_added_atom_over_the_starting_top_Å": [-1.36, 0.35], "mean_distance_to_the_nearest_like_added_atom_Å": {"F": 4.87, "H": 2.32}, "the_surface's_atoms": [{"atoms": "2 lifted N, bonded to 1 H of the added atoms", "rise_Å": 1.68, "Bader_charge_e": [-1.6, -1.1], "change_of_Löwdin_charge_e": 0.11}, {"atoms": "2 Si, bonded to 1 F of the added atoms", "rise_Å": -0.07, "Bader_charge_e": [3.33, 3.37], "change_of_Löwdin_charge_e": 0.14, "back_bonds_an_atom": {"before": 3.0, "kept": 3.0}, "kept_back_bonds": {"to": "O", "length_Å": [1.621, 1.606], "ICOHP_eV": [-8.91, -9.19], "ICOBI": [0.748, 0.777]}}], "broken_back_bonds_in_the_cell": 0, "held_by_hydrogen_bonds_alone": {"NH₃": 2}}, "levels_eV": {"about": "The edges are the highest filled and lowest empty levels on the mesh, from the vacuum over the top face. The whole slab's are often states of its untreated back, so the upper half's take only levels with a third or more of their weight above about the starting slab's middle, and can jump by 1 eV or more as a level crosses that share. They are a thin slab's, which may be surface states, and aren't the bulk's ionisation energy or electron affinity.", "edges": {"r²SCAN+rVV10": {"before": {"whole_slab": [-5.96, -0.47], "upper_half": [-5.96, -0.47]}, "after": {"whole_slab": [-5.99, -0.7], "upper_half": [-5.99, -0.7]}}, "HSE06": {"before": {"whole_slab": [-6.72, -0.58], "upper_half": [-6.72, -0.58]}, "after": {"whole_slab": [-6.76, -0.73], "upper_half": [-6.76, -0.73]}}}, "rise_of_the_vacuum_level_over_the_held_atoms'_potential": {"r²SCAN+rVV10": 0.51, "RPBE": 0.49, "rev-vdW-DF2": 0.5, "HSE06": 0.53}}, "other_structures": {"others_that_r²SCAN+rVV10_relaxed_to_within_0.01_to_0.2_eV_a_cell": 5, "some_with_other_sites_or_bonds (which needn't be the next lowest)": [{"r²SCAN+rVV10_energy_above_this_one_eV_a_cell": 0.52, "added_atoms": "2 H bonded to 1 N; 1 F bonded to 1 Si; 1 F bonded to 1 Si, with at least one of those over 0.6 Å above it. Broken bonds of the surface's own: 0."}]}, "structure": {"about": "Relaxed in r²SCAN+rVV10, in Cartesian Å, and without its 56 deepest atoms.", "cell": [[12.857, 0.0, 0.0], [-2.052, 12.692, 0.0], [0.0, 0.0, 29.0]], "added": ["H 8.02 11.91 11.49", "H 9.19 1.27 10.84", "F 8.76 4.71 9.79", "F 5.08 7.90 9.78"], "others": ["H 7.52 11.06 12.77", "H 9.40 1.81 12.36", "N 7.45 11.12 11.76", "N 9.83 1.77 11.45", "H 7.91 10.29 11.39", "H -0.14 5.50 11.16", "H 3.23 2.36 11.14", "H 9.85 2.73 11.10", "H 4.23 12.23 10.99", "H 5.58 11.27 10.87", "H 9.36 7.89 10.74", "H 11.93 1.61 10.72", "H 0.89 10.94 10.71", "H 7.72 7.92 10.50", "N 4.75 11.62 10.36", "N 8.59 8.42 10.35", "H -0.44 4.08 10.32", "N -0.47 5.09 10.31", "H 3.33 0.91 10.30", "N 3.10 1.90 10.25", "H 0.68 1.68 10.16", "H 2.42 11.03 10.07", "N 12.55 1.82 9.94", "N 1.44 11.26 9.92", "O 10.07 10.11 8.85", "O 0.90 6.94 8.85", "O 4.63 3.74 8.85", "O 8.39 0.60 8.84", "Si 5.05 12.29 8.83", "Si -0.33 5.88 8.82", "Si 8.81 9.09 8.80", "Si 3.37 2.71 8.79", "O 11.20 6.75 8.43", "O 7.46 9.90 8.43", "O 5.79 0.45 8.40", "Si 11.98 1.47 8.39", "O 2.09 3.62 8.38", "Si 0.80 10.97 8.37", "O -0.69 11.61 8.33", "O 3.01 8.42 8.33", "Si 4.47 7.77 8.32", "Si 8.21 4.60 8.31", "O 6.73 5.24 8.31", "O 10.49 2.09 8.28", "O 9.78 12.60 7.97", "O 4.36 6.22 7.93", "O 0.63 9.42 7.93", "O 8.10 3.05 7.90", "Si 10.66 11.25 7.86", "Si 1.50 8.06 7.86", "Si 5.23 4.86 7.85", "Si 8.99 1.70 7.82", "O 5.30 11.15 7.70", "O -0.14 4.78 7.64", "O 3.58 1.60 7.63", "O 9.05 8.01 7.62", "O 9.20 5.39 7.33", "O 5.46 8.55 7.31", "Si 6.29 9.95 7.31", "Si 10.05 6.78 7.31", "O 0.12 2.17 7.30", "O 1.79 11.69 7.30", "Si 0.90 3.59 7.29", "Si 4.62 0.42 7.29"]}, "run_times": ["r²SCAN+rVV10 relaxation of the starting surface in our DFT code, with other functionals' single points, 2 runs (120 atoms): 847 to 1,599 s each on 16 vCPUs (AMD EPYC 9755, Intel Xeon).", "r²SCAN+rVV10 relaxations of a gas in our DFT code, with other functionals' single points, 2 runs (2 to 3 atoms): 800 to 1,851 s each on 8 vCPUs (AMD EPYC).", "relaxations with the treatment undone, on the learned potential PET-MAD-S (1.6): 53 s on 16 vCPUs (AMD EPYC 9755).", "HSE06 single points in our DFT code, from r²SCAN+rVV10's states, 2 runs (120 to 124 atoms): 45 to 61 s each on one H100.", "basin hopping on the learned potentials PET-MAD-XS and PET-MAD-S (1.6), 5 runs (124 atoms): 1,196 to 2,037 s each on 16 vCPUs (AMD EPYC, Intel Xeon).", "r²SCAN+rVV10 relaxations of a coverage's candidates in our DFT code, with other functionals' single points, 2 runs (124 atoms): 865 to 1,591 s each on 16 vCPUs (AMD EPYC, Intel Xeon 6975P-C).", "relaxations with a learned potential, and not DFT, 2 runs (124 atoms): 2 to 6 s each on one shared H100.", "r²SCAN+rVV10 relaxations of the surfaces that products leave behind, in our DFT code, with other functionals' single points (121 atoms): 1,470 s on 16 vCPUs (Intel Xeon 6975P-C)."]}